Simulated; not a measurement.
{"formula": "CsCdInTe3", "space_group": "C2/c", "property": "the gap, split-off energies, and Rashba and valley splittings of an insulator", "method": {"name": "a study of the band edges with spin–orbit coupling, starting from the crystal as relaxed in r²SCAN+rVV10", "program": "dft", "settings": {"functional": "r2SCAN"}, "run_in": "r²SCAN with spin–orbit coupling", "as_run": ["The DFT code calculated the crystal again in r²SCAN with spin–orbit coupling, self-consistently and with no atom moved."], "in_general": "The DFT code finds the band edges self-consistently with spin–orbit coupling, on the ground state's structure. A Rashba or other linear coefficient is half the slope at which the spins' branches part, from where time reversal joins them. In r²SCAN, split-off energies lie typically 5% under the measurements in Carrier and Wei (arXiv:cond-mat/0403409). One giant Rashba splitting matches Sakano's photoemission (arXiv:1205.3005). The gaps are too narrow. The DFT code gives the levels and spins. Our own scripts take their differences and slopes, and take the crystal field out of a split-off energy by Hopfield's model."}, "notes": ["The DFT code calculated the crystal again in r²SCAN with spin–orbit coupling, self-consistently and with no atom moved.", "The crystal has an inversion, which with time reversal keeps every level twofold, so no band's spins are split."], "structure": {"cell": {"a": 12.591, "b": 12.591, "c": 24.51, "beta": 97.37}, "sites": [["Cs", "8f", 0.0814, 0.312, 0.0769], ["Cs", "8f", 0.1679, 0.0628, 0.4232], ["Cd", "4e", 0, 0.4394, 0.25], ["Cd", "4e", 0, 0.9353, 0.25], ["Cd", "8f", 0.2479, 0.3126, 0.75], ["In", "8f", 0.0321, 0.3127, 0.8785], ["In", "8f", 0.2181, 0.0626, 0.6218], ["Te", "8f", 0.0753, 0.1877, 0.5509], ["Te", "8f", 0.097, 0.0727, 0.1792], ["Te", "8f", 0.1179, 0.4482, 0.6791], ["Te", "8f", 0.1324, 0.3021, 0.3208], ["Te", "8f", 0.1532, 0.1771, 0.8209], ["Te", "8f", 0.1746, 0.4376, 0.9492]], "relaxed_in": "r²SCAN+rVV10", "starting_structure": "a measured one from the Crystallography Open Database"}, "values": {"band_gap_with_spin–orbit_coupling_in_r²SCAN_in_eV": 1.51, "split-off_energy_of_the_valence_edge_in_r²SCAN_in_eV": null, "spin_splitting_at_the_valence_edge_in_r²SCAN_in_meV": 0, "linear_coefficient_of_the_valence_edge's_spin_splitting_in_r²SCAN_in_eV_Å": 0, "share_of_Rashba's_pattern_in_the_valence_edge's_spins_in_r²SCAN_in_%": 0, "share_of_the_valence_edge's_spins_on_one_axis_in_r²SCAN_in_%": null, "overall_share_of_the_valence_edge's_spins_on_one_axis_in_r²SCAN_in_%": null, "split-off_energy_of_the_conduction_edge_in_r²SCAN_in_eV": null, "spin_splitting_at_the_conduction_edge_in_r²SCAN_in_meV": 0, "linear_coefficient_of_the_conduction_edge's_spin_splitting_in_r²SCAN_in_eV_Å": 0, "share_of_Rashba's_pattern_in_the_conduction_edge's_spins_in_r²SCAN_in_%": 0, "share_of_the_conduction_edge's_spins_on_one_axis_in_r²SCAN_in_%": null, "overall_share_of_the_conduction_edge's_spins_on_one_axis_in_r²SCAN_in_%": null, "valley_splitting_of_the_valence_edge_in_r²SCAN_in_meV": 0}, "notes_on_the_results": {"notes": ["Band gap with the coupling: 1.51 eV, direct, at Γ, against 1.76 eV without it.", "Without the coupling, neither edge is a threefold level that lies clear of the other bands, so no split-off energy is given."]}, "run_times": {"this_calculation": ["r²SCAN single point, 2 runs (48 atoms): 16 s (9 k-points) and 32 s (24 k-points) on 16 vCPUs (AMD EPYC).", "r²SCAN single point with band energies, 2 runs (48 atoms, 9 k-points): 29 s (bands at 12 k-points) and 53 s (bands at 26 k-points) on 16 vCPUs (AMD EPYC).", "r²SCAN+SOC single point with band energies (48 atoms, 9 k-points, with a search for the band edges over many further k-points): 2.8 min on 16 vCPUs (Intel Xeon).", "Together these used 79 vCPU-minutes."]}}